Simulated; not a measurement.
{"formula": "Sc2Pt9Ga", "space_group": "P4/mmm", "property": "relaxed structure and formation energy", "method": {"name": "r²SCAN", "program": "our DFT code", "known_error": "On alloys and other crystals with few anions or none in our tests, it missed measured formation enthalpies by 0.05 eV per atom and volumes by 1.5% on average. Its competing phases and elements may have used any of our builds. Put on one zero, their energies agreed within 0.13 meV per atom in nine of ten, but about one magnetic run in fifty ended in another state."}, "notes": ["A learned potential took the relaxation's first steps, and DFT finished it. No distortion of lower symmetry was looked for, except any that an order of spins or orbitals brings, so the crystal may be unstable against one.", "The values with spin–orbit coupling rest on a further run, with no atom moved. All the others leave it out. In our tests on six compounds, our DFT code and VASP differed by 0.01 eV per atom on average in the coupling's effect on the formation energy.", "The hull is built from a list of measured and predicted phases of these elements, in the same method. Most of those were relaxed by a learned potential and then loosely by DFT, which in a few left the potential's cell as it was.", "In our tests the cohesive energies of 22 transition metals missed by 0.4 eV per atom on average, and a compound carries its elements' errors in proportion.", "The states at the Fermi level are averaged over about 0.1 eV.", "A label such as Pt1 counts that element's sites, in the structure's order.", "The formation energy is relative to hcp Sc (ferromagnetic in r²SCAN, unlike the real metal; the moments lower that metal by about 40 meV per Sc atom), fcc Pt and α-Ga.", "Our list of phases has no other structure of this formula, so none was compared."], "values": {"formation_energy_eV_per_atom": -0.904, "energy_above_hull_meV_per_atom": 2, "cohesive_energy_eV_per_atom": 6.07, "band_gap_eV": 0.0, "states_at_fermi_level_per_eV_per_atom": 0.67, "unenhanced_sommerfeld_coefficient_mJ_per_K2_per_mol_of_atoms": 1.59, "density_g_per_cm3": 17.13, "volume_Å3_per_atom": 15.47, "magnetic_order": "none", "formation_energy_with_spin_orbit_eV_per_atom": -0.872, "band_gap_with_spin_orbit_eV": 0.0, "states_at_fermi_level_with_spin_orbit_per_eV_per_atom": 0.68, "dimensions_of_bonding": 3, "is_polar": false, "nearest_neighbours_Å": {"Pt–Ga": 2.76, "Pt–Pt": 2.76, "Sc–Pt": 2.8}, "neighbours": {"Sc": "12 Pt (4 at 2.80, 4 at 2.81 and 4 at 2.82 Å) [cuboctahedron]", "Pt1": "8 Pt at 2.76 Å and 4 Ga at 2.80 Å [cuboctahedron]", "Pt2": "8 Pt (4 at 2.80 and 4 at 2.82 Å) and 4 Sc at 2.82 Å [cuboctahedron]", "Pt3": "4 Sc at 2.80 Å and 8 Pt (4 at 2.81 and 4 at 2.82 Å) [cuboctahedron]", "Pt4": "8 Pt (2 at 2.76, 4 at 2.80 and 2 at 2.81 Å), 2 Ga at 2.76 Å and 2 Sc at 2.81 Å [cuboctahedron]", "Ga": "12 Pt (8 at 2.76 and 4 at 2.80 Å) [cuboctahedron]"}, "shortest_distances_of_other_pairs_Å": {"Sc–Ga": 3.92, "Sc–Sc": 3.96, "Ga–Ga": 3.96}, "lowest_mixture_of_other_formulas": [{"formula": "ScPt3", "space_group": "Pm-3m", "share_of_atoms": 0.667, "formation_energy_eV_per_atom": -1.119, "structure_is_from": "the Materials Project"}, {"formula": "Pt3Ga", "space_group": "P4/mbm", "share_of_atoms": 0.333, "formation_energy_eV_per_atom": -0.48, "structure_is_from": "the Materials Project"}], "energy_above_that_mixture_meV_per_atom": 2}, "structure": {"cell": {"a": 3.96, "c": 11.839}, "sites": [["Sc", "2g", 0, 0, 0.3308], ["Pt", "1c", 0.5, 0.5, 0], ["Pt", "2e", 0, 0.5, 0.5], ["Pt", "2h", 0.5, 0.5, 0.3305], ["Pt", "4i", 0, 0.5, 0.1624], ["Ga", "1a", 0, 0, 0]], "relaxed_in": "r²SCAN", "before_relaxation": {"source": "a calculated one from the Alexandria database", "space_group": "P4/mmm", "cell": {"a": 3.992, "c": 11.935}, "sites": [["Sc", "2g", 0, 0, 0.3315], ["Pt", "1c", 0.5, 0.5, 0], ["Pt", "2e", 0, 0.5, 0.5], ["Pt", "2h", 0.5, 0.5, 0.3309], ["Pt", "4i", 0, 0.5, 0.1632], ["Ga", "1a", 0, 0, 0]]}}, "notes_on_the_results": {"notes": ["The relaxed crystal is itself among the listed phases, one from Alexandria.", "No lower state came from starting with parallel or opposed spins."]}, "run_times": {"relaxation_and_ground_state": ["The learned potential PET-MAD, first guess at the structure, which DFT may not use (12 atoms): 11 s on 4 vCPUs (AMD EPYC).", "Our DFT code, r²SCAN single point, 11 runs (12 atoms): from 7 s (243 k-points, light settings) to 19 s (243 k-points, spin-polarised, light settings) on 4 vCPUs (AMD EPYC), summing to 2.8 min.", "Our DFT code, r²SCAN single point, 2 runs (12 atoms, 243 k-points, spin-polarised, light settings): 11 to 21 s each on 16 vCPUs (AMD EPYC).", "Our DFT code, r²SCAN relaxation (12 atoms, 196 k-points, 4 steps): 8 s on 16 vCPUs (AMD EPYC).", "Our DFT code, r²SCAN single point with band energies (12 atoms, 256 k-points, bands at 126 k-points): 11 s on 16 vCPUs (AMD EPYC).", "Our DFT code, r²SCAN single point with density of states (12 atoms, 150 k-points, 1,200-point k-mesh for the density of states): 16 s on 16 vCPUs (AMD EPYC).", "Our DFT code, r²SCAN+SOC single point with density of states (12 atoms, 150 k-points, 1,200-point k-mesh for the density of states): 34 s on 16 vCPUs (AMD EPYC).", "Together these used 39 vCPU-minutes."]}}